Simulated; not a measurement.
{"formula": "InSb4F13", "space_group": "I-4", "property": "lattice thermal conductivity", "of": {"temperature_K": 300}, "method": {"name": "the phonons' Boltzmann equation by relaxation times, with three-phonon and isotope scattering, and wave-like tunnelling between branches, on forces from r²SCAN", "program": "The DFT code and phono3py 4.13, with our own scripts for the force constants", "known_error": "In our tests near 300 K, some in PBEsol, crystals that were too anharmonic for this method or had imaginary modes came out at 0.3 to 4 times the measured value."}, "notes": ["The crystal is taken as perfectly ordered, and any mixing of its elements on one kind of site, as in a solid solution, would usually lower the conductivity, and greatly if their masses differ widely.", "An element's sites are numbered in the order in which the structure lists them.", "Wavevectors q are in the reciprocal axes of the conventional cell.", "The values leave out spin–orbit coupling.", "The remaining notes are on the crystal's structure and ground state.", "The gap of a halide in r²SCAN is typically 25 to 35% too narrow, by our tests."], "caution": "Some of these results are doubtful; see the notes after them.", "values": {"conductivity_W_per_m_K": null}, "structure": {"cell": {"a": 9.563, "c": 6.526}, "sites": [["In", "2a", 0, 0, 0], ["Sb", "8g", 0.0228, 0.2999, 0.4968], ["F", "2c", 0, 0.5, 0.25], ["F", "8g", 0.0715, 0.8494, 0.6578], ["F", "8g", 0.082, 0.3686, 0.9022], ["F", "8g", 0.0996, 0.7658, 0.2787]], "relaxed_in": "r²SCAN", "starting_structure": "a guess, made by putting other elements into another crystal's structure, and relaxing or resizing it with learned potentials"}, "ground_state": {"method": "r²SCAN", "program": "dft", "energy_above_hull_meV_per_atom": 44, "magnetic_order": "none"}, "notes_on_the_results": {"notes": ["The conductivity isn't settled, since the fitted force constants give imaginary phonons, among them one of 15i cm⁻¹ at Γ, with 41% of its kinetic energy on F (16% on F3 and 15% on F1), 40% on In and 19% on Sb, so the crystal may be unstable at 0 K in this method, though the error from the fit or the k-points can be as large in a soft mode.", "With the imaginary modes simply left out, phono3py gives 0.53 W/(m K) at 300 K, as a mean over directions, with principal values from 0.52 to 0.54. That is by relaxation times and tunnelling, and without four-phonon scattering. It may be far off, and counts as no value. In our test in DFT, five real crystals with modes of up to 110i cm⁻¹ came out at 0.3 to 1.9 times their measured conductivities.", "Its harmonic spectrum, by frozen waves, leaves it unsettled whether any mode is imaginary. The lowest came out at 6i cm⁻¹ at q = (1/2, 1/2, 0)."]}, "run_times": {"this_property": ["Drawing of randomly displaced supercells: 2 s on 4 vCPUs (AMD EPYC).", "r²SCAN single point, 70 runs: from 7 s (90 atoms, 2 k-points) to 26 s (90 atoms, 2×2×2 k-mesh) on 16 vCPUs (AMD EPYC), summing to 13 min.", "r²SCAN single point, 12 runs: from 16 s to 27 s (both of those: 54 atoms, 4 k-points) on 4 vCPUs (AMD EPYC), summing to 4.1 min.", "r²SCAN DFPT permittivity and Born charges with their ground state (18 atoms, 32 k-points, further k-points of its own for the field's response): 13 s on 16 vCPUs (AMD EPYC).", "phono3py, harmonic phonons, after a fit of force constants to given forces (18 atoms, 350 q-points): 3.4 min on 16 vCPUs (AMD EPYC).", "phono3py, phonon Boltzmann transport by relaxation times with three-phonon scattering, after a fit of force constants to given forces (18 atoms, 350 q-points): 4.6 min on 16 vCPUs (AMD EPYC).", "Together these used 6.1 vCPU-hours."]}}